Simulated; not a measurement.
{"formula": "Hf3Pd4P3", "space_group": "Pnma", "property": "plasma frequency and Fermi velocity", "method": {"name": "r²SCAN", "program": "The DFT code and BoltzTraP2 26.3.1", "known_error": "In our tests on 28 metals, its plasma frequencies missed the measured ones by 13% in the median and were mostly too high, most of all in the magnets Fe and FeSn, at 1.7 and 2.6 times the measured."}, "notes": ["BoltzTraP2 interpolated the bands from 1071 irreducible k-points. The sums over the Fermi surface are at 300 K, without spin–orbit coupling. The plasma frequency is Drude's, unscreened. All electrons are taken to have one mean free path λ, which isn't calculated. Correlations that make electrons heavier are left out."], "structure": {"cell": {"a": 16.397, "b": 3.785, "c": 10.002}, "sites": [["Hf", "4c", 0.0479, 0.25, 0.1179], ["Hf", "4c", 0.2395, 0.25, 0.9779], ["Hf", "4c", 0.4389, 0.25, 0.0878], ["Pd", "4c", 0.0805, 0.25, 0.8181], ["Pd", "4c", 0.1285, 0.25, 0.3821], ["Pd", "4c", 0.2939, 0.25, 0.2682], ["Pd", "4c", 0.3244, 0.25, 0.6896], ["P", "4c", 0.1769, 0.25, 0.6094], ["P", "4c", 0.3861, 0.25, 0.4663], ["P", "4c", 0.4567, 0.25, 0.8205]], "relaxed_in": "r²SCAN", "starting_structure": "a measured one from the Crystallography Open Database"}, "values": {"plasma_frequency_eV": 1.88, "rms_fermi_velocity_1e5_m_per_s": 2.24, "resistivity_times_mean_free_path_1e-16_ohm_m2": 34.1, "lowest_plasma_frequency_eV": 1.61, "highest_plasma_frequency_eV": 2.03, "resistivity_times_mean_free_path_along_best_axis_1e-16_ohm_m2": 28.1, "resistivity_times_mean_free_path_along_worst_axis_1e-16_ohm_m2": 44.8}, "ground_state": {"method": "r²SCAN", "program": "dft", "energy_above_hull_meV_per_atom": 26, "magnetic_order": "none"}, "notes_on_the_results": {"notes": ["The plasma frequency is 2.03 eV along b, 1.98 along c and 1.61 along a, with a root mean square of 1.88. On their own k-mesh, these sums have 0.42 states per eV and atom at the Fermi level.", "The resistivity times λ is 28.1 × 10⁻¹⁶ Ω m² along c, 33.2 along b and 44.8 along a, with a harmonic mean of 34.1."]}, "run_times": {"this_property": ["r²SCAN single point with band energies, 11 runs (40 atoms, 84 k-points): from 47 s (bands at 36 k-points) to 5.5 min (bands at 320 k-points) on 16 vCPUs (AMD EPYC), summing to 42 min.", "BoltzTraP2, band interpolation and Boltzmann transport, 5 runs (40 atoms): from 2 s (10 bands, 72 irreducible k-points) to 5 s (10 bands, 1,071 irreducible k-points) on 4 vCPUs (AMD EPYC), summing to 15 s.", "Together these used 11 vCPU-hours."]}}